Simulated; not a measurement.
{"formula": "WPd7", "space_group": "I4/mmm", "property": "electric field gradients and quadrupole couplings", "method": {"name": "r²SCAN", "program": "our DFT code", "known_error": "In our tests on 74 crystals, 83 quadrupole couplings of various elements lay typically 10% from the measured ones, and within 25% four times in five, though small ones can be far off."}, "notes": ["The gradients are for atoms at rest. Vzz is the tensor's principal value of largest size. A coupling is the size of eQVzz/h, for the isotope's tabulated quadrupole moment Q (Stone, IAEA, INDC(NDS)-0833, 2021). A site's number counts its element's sites in the structure's order.", "Spin–orbit coupling is left out, which can move the gradients at and beside W. In our tests it moved some heavy elements' by next to nothing, and Bi's in Bi₂Se₃ by over half.", "We haven't compared a gradient at W with measurement, so the known error doesn't cover it."], "caution": "Some of these results are doubtful; see the notes after them.", "values": {"sites": {"W": {"Vzz_1e21_V_per_m2": -3.84, "asymmetry": 0.0}, "Pd1": {"Vzz_1e21_V_per_m2": -8.57, "asymmetry": 0.0, "Vzz_axis": "along c", "isotope": "105Pd", "quadrupole_coupling_size_MHz": 137, "highest_NQR_line_MHz": 41.0}, "Pd2": {"Vzz_1e21_V_per_m2": -0.95, "asymmetry": 0.0, "Vzz_axis": "along c", "isotope": "105Pd", "quadrupole_coupling_size_MHz": 15.2, "highest_NQR_line_MHz": 4.56}, "Pd3": {"Vzz_1e21_V_per_m2": -5.85, "asymmetry": 0.19, "Vzz_axis": "at right angles to c", "isotope": "105Pd", "quadrupole_coupling_size_MHz": 93.4, "highest_NQR_line_MHz": 27.8}}}, "structure": {"cell": {"a": 3.926, "c": 15.467}, "sites": [["W", "2a", 0, 0, 0], ["Pd", "2b", 0, 0, 0.5], ["Pd", "4e", 0, 0, 0.2523], ["Pd", "8g", 0, 0.5, 0.1197]], "relaxed_in": "r²SCAN", "starting_structure": "a calculated one from the Alexandria database"}, "ground_state": {"method": "r²SCAN", "program": "our DFT code", "energy_above_hull_meV_per_atom": 48, "magnetic_order": "none"}, "notes_on_the_results": {"notes": ["By Löwdin's projections, Pd1's d orbitals hold 9.22 electrons, and dxy + dx²−y² − (dxz + dyz)/2 − dz² is −0.14, with z along the axis of Vzz; Pd2's d orbitals hold 9.37 electrons, and dxy + dx²−y² − (dxz + dyz)/2 − dz² is −0.03, with z along the axis of Vzz; Pd3's d orbitals hold 9.23 electrons, and dxy + dx²−y² − (dxz + dyz)/2 − dz² is −0.09, with z along the axis of Vzz. These counts move charge from anions to cations, so they compare only between sites with like neighbours, and to about 0.03 electron. A positive imbalance makes Vzz more positive, but uneven p orbitals, which aren't counted, often outweigh it.", "The gradient at Pd1, Pd2 and Pd3 is what is left of large parts that cancel. In our repeats of gradients over 0.3 × 10²¹ V/m² that passed our other checks, our DFT code's and VASP's sizes differed by over a quarter at 3 of 36 sites of Pd and 12 of 55 of Pt.", "At W, a coarser mesh of k-points may change the gradient by up to a quarter, or by 0.04 × 10²¹ V/m² where it is small."]}, "run_times": {"this_property": ["Our DFT code, r²SCAN single point with electric field gradients (8 atoms, 3,456 k-points): 19 s on 16 vCPUs (AMD EPYC).", "Our DFT code, r²SCAN single point with electric field gradients (8 atoms, 1,728 k-points): 33 s on 4 vCPUs (AMD EPYC).", "Our DFT code, r²SCAN single point (8 atoms, 800 k-points): 28 s on 4 vCPUs (AMD EPYC).", "Together these used 9.1 vCPU-minutes."]}}